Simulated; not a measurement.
{"material": "amorphous In₂O₃", "defect": "V in place of In", "method": "These results are calculated by density functional theory, in the hybrid HSE06 unless a key names another functional. The film is modelled by 6 periodic cells, with no surface, which were chosen from 8 for a low energy and a wide gap. First the learned potential PET-MAD-S 1.6 quenched them from the melt at about 60 K/ps, with springs to keep hot anions from pairing. r²SCAN then aged each by keeping whichever of over 100 local disturbances lowered it, and r²SCAN+rVV10 relaxed it to zero stress. Plain r²SCAN then relaxed its atoms once more. Each site is a random In atom of a cell. The film only relaxes about the defect, and isn't melted or annealed with it, so an impurity that was there during growth may be bonded otherwise. Our plane-wave PAW DFT code relaxed each charge at fixed volume and spin, first in r²SCAN (500 eV) from distorted starts and from the neighbouring charges' structures, and then in HSE06 (450 eV) from the best of those, at the k-point (¼, ¼, ¼), with Γ too for the band edges. Spin–orbit coupling and zero-point motion are left out. Charged cells have Kumagai and Oba's correction, and vertical levels that of Gake et al., both in our own code, with the film's dielectric constants from perturbation theory in r²SCAN, at Γ in one to three of its cells.", "known_error": "In our tests, mostly on vacancies, H and main-group guests in oxides and nitrides, a site's thermodynamic level in HSE06 moved by 0.05 eV in VASP at the same structures (root mean square), by 0.2 in a cell four times as large, and by 0.2 with 60% more starts, which moved a mean of six sites by 0.1. Most hardly moved, and a few by 1 eV or more. Those starts moved HSE06's vertical levels by 0.4 eV, and formation energies in both HSE06 and r²SCAN by 0.2, apart from two sites in Si₃N₄. Where we compared them, HSE06's gaps of such cells lay from about 1.5 eV under measured ones (SiO₂ and AlN) to about 1 over (Nb₂O₅), so whether a level near an edge is in a real film's gap isn't settled.", "check_against_measurements": "In HSE06, eleven vertical levels in amorphous oxides were 0.9 eV from measured absorption, photoemission and detrapping energies (root mean square), which misses our bar of 0.6, though an absorption also has the attraction that these leave out. The error in a change was 1.2 eV, against 2.1 for predicting none. HSE06's thermodynamic levels in two silicate glasses failed against redox potentials in melts: under 80% of pairs were in order, and changes were worse than predicting none. A melt compensates each charge and these cells don't, and the errors follow the defect's charge, by about 1 eV for each unit.", "definitions": "A level is the Fermi level at which two relaxed charges are equal in energy, whatever barrier lies between them. A vertical level keeps the atoms of its first charge, and has no attraction between electron and hole. Each method's edges are its own highest filled and lowest empty levels of the same cell with nothing added. They can be tail states, and they and the film's own traps can lie on the miscoordinated atoms that a fast quench leaves. U is the level at which a charge gains an electron less that at which it loses one. It is given only at sites where every carrier is on or beside the defect, and the spin on the V changes in both steps with no bond between anions made or broken, so its mean needn't be the difference of the mean levels. A carrier counts as spread if under about half of it lies in a sphere of 15 atoms' volume. So small a cell can't hold a shallow, hydrogen-like state. A state with no unpaired electron is spin-restricted. Each method has its own state of each charge, which is the lowest that it found, except that one with a spread carrier has to be 0.7 eV lower to count, and one with a carrier trapped elsewhere 0.5 eV. Charges that weren't tried can be lower, as the film itself can trap further carriers. A bond is any contact within 0.45 Å of the covalent radii's sum that no third atom bridges at over 80°. Formation energies have the Fermi level at the method's own valence edge, and exchange atoms with bcc V and tetragonal In. They leave out what the glass itself gained, where undoing the defect shows a gain. If the V held all the change, its formal valence would be the charge plus 3. An atom's spin or share is that in its Voronoi cell.", "charges_tried": ["+2", "+1", "0", "−1"], "site": "2 of 6", "place_angstrom": [1.28, 1.37, 3.25], "bonds_of_the_In_that_was_there_in_r2scan": "O at 2.09, O at 2.10, O at 2.11, O at 2.20, O at 2.23 Å", "the_host_cells_atoms_by_number_of_bonds_in_r2scan": {"In": {"5": 19, "6": 22, "7": 1}, "O": {"3": 18, "4": 45}}, "structure_before_relaxing_made_from_the_r2scan_host": {"lattice_angstrom": [[11.011, 0.068, -0.165], [0.068, 11.144, -0.133], [-0.165, -0.133, 11.095]], "positions_angstrom": {"In1": [7.03, -0.02, 6.07], "In2": [4.35, 1.04, 2.38], "In3": [1.5, 3.74, 6.11], "In4": [4.07, 0.59, 5.66], "In5": [9.76, 1.9, 5.85], "In6": [2.06, 3.99, 1.46], "In7": [8.96, 6.76, 9.19], "In8": [4.43, 3.68, 4.16], "In9": [10.32, 9.56, 10.02], "In10": [4.22, 0.92, 9.65], "In11": [7.34, 2.62, 3.41], "In12": [8.69, 1.76, 9.04], "In13": [-0.02, 4.13, 9.11], "In14": [7.25, 8.34, 1.1], "In15": [4.7, 8.83, 3.57], "In16": [3.18, 4.11, 9.5], "In17": [10.09, 4.4, 3.82], "In18": [7.63, 0.73, 0.72], "In19": [4.25, 5.98, 6.35], "In20": [1.49, 9.85, 4.96], "In21": [9.9, 9.94, 6.85], "In22": [6.92, 6.03, 3.45], "In23": [5.56, 6.45, 9.33], "In24": [1.92, 6.56, 4.07], "In25": [0.68, 6.75, 7.15], "In26": [6.13, 3.58, 0.26], "In27": [6.62, 7.95, 6.31], "In28": [1.81, 6.92, 10.54], "In29": [9.26, 10.92, 3.19], "In30": [5.74, 3.12, 7.5], "In31": [9.79, 3.22, 0.81], "In32": [9.64, 7.81, 4.27], "In33": [10.13, 6.5, 1.19], "In34": [7.06, 9.64, 9.37], "In35": [8.12, 4.97, 6.66], "In36": [1.24, 9.05, 1.87], "In37": [1.43, 0.95, 7.62], "In38": [1.14, 0.89, 10.77], "In39": [4.53, 5.98, 1.22], "In40": [3.15, 8.77, 7.74], "In41": [4.33, 9.76, 0.11], "O42": [5.11, 10.19, 2.05], "O43": [9.52, 5.24, 10.54], "O44": [8.65, 11.01, 9.92], "O45": [2.85, 0.16, 3.95], "O46": [2.54, 7.28, 6.13], "O47": [4.61, 4.86, 8.09], "O48": [2.59, 8.57, 3.64], "O49": [8.52, 7.2, 2.42], "O50": [8.08, 10.14, 1.71], "O51": [0.18, 7.49, 3.02], "O52": [2.35, 1.99, 9.32], "O53": [7.79, 3.33, 7.94], "O54": [5.53, 1.05, 7.16], "O55": [5.88, -0.08, 10.57], "O56": [8.72, 9.61, 4.87], "O57": [3.71, 6.19, 10.29], "O58": [3.35, 0.65, 0.51], "O59": [6.16, 1.99, 1.69], "O60": [5.39, 7.1, 4.83], "O61": [9.91, 8.45, 8.28], "O62": [7.83, 2.53, 10.87], "O63": [9.98, 5.62, 7.68], "O64": [8.27, 4.38, 2.69], "O65": [6.4, 5.63, 0.02], "O66": [8.12, 6.62, 5.2], "O67": [0.27, 2.66, 4.56], "O68": [1.69, 4.87, 7.91], "O69": [3.0, 2.7, 2.93], "O70": [0.55, 10.55, 0.57], "O71": [0.06, 2.7, 7.42], "O72": [5.48, 9.96, 5.2], "O73": [7.41, 9.51, 7.35], "O74": [1.59, 7.82, 8.71], "O75": [5.72, 7.46, 2.23], "O76": [2.99, 4.85, 5.04], "O77": [5.36, 1.8, 4.26], "O78": [8.74, 3.63, 5.21], "O79": [0.32, 10.54, 3.27], "O80": [2.81, 2.13, 6.41], "O81": [2.68, 5.85, 2.25], "O82": [4.92, 7.66, 7.63], "O83": [0.08, 0.13, 6.09], "O84": [0.31, 5.56, 5.18], "O85": [8.73, 0.65, 7.25], "O86": [5.87, 4.4, 5.75], "O87": [5.76, 8.32, 10.48], "O88": [10.94, 4.69, 1.92], "O89": [8.12, 1.07, 4.62], "O90": [10.43, 2.46, 10.0], "O91": [9.04, 1.66, 2.17], "O92": [0.21, 7.83, 0.25], "O93": [3.97, 3.93, 0.47], "O94": [3.68, 10.12, 9.2], "O95": [0.08, 8.41, 5.86], "O96": [0.82, 2.22, 1.38], "O97": [8.41, 8.28, 10.51], "O98": [1.36, 4.76, 10.62], "O99": [7.26, 6.47, 7.96], "O100": [0.39, 10.95, 8.88], "O101": [2.91, 8.42, 0.78], "O102": [5.14, 2.74, 9.5], "O103": [5.55, 4.65, 2.72], "O104": [2.72, 10.44, 6.56], "V105": [1.28, 1.37, 3.25]}}, "gap_in_hse06_ev": 2.09, "gap_in_r2scan_ev": 1.08, "levels": [{"charges": "+2/+1", "above_valence_edge_in_hse06_ev": 2.2, "below_conduction_edge_in_hse06_ev": -0.11, "above_valence_edge_in_r2scan_ev": 1.8, "notes_on_hse06": ["Here it lies above the conduction edge, so charge +1 is at best metastable."]}, {"charges": "+1/0", "above_valence_edge_in_hse06_ev": 2.62, "below_conduction_edge_in_hse06_ev": -0.52, "above_valence_edge_in_r2scan_ev": 2.06, "notes_on_hse06": ["Here it lies above the conduction edge, so charge 0 is at best metastable."]}, {"charges": "0/−1", "above_valence_edge_in_hse06_ev": null, "below_conduction_edge_in_hse06_ev": null, "notes_on_hse06": ["Here there is no value, as a carrier is spread over the cell at charge −1."]}], "vertical_levels": [{"from_charge": "+1", "to_charge": "+2", "above_valence_edge_in_hse06_ev": 0.71, "below_conduction_edge_in_hse06_ev": 1.38}, {"from_charge": "0", "to_charge": "+1", "above_valence_edge_in_hse06_ev": 1.19, "below_conduction_edge_in_hse06_ev": 0.9}], "u_by_charge_in_hse06_ev": {"+1": 0.41}, "states_in_hse06": [{"charge": "+2", "unpaired_electrons": 0, "lowest_of_the_charges_tried_at_fermi_levels": "throughout the gap", "formation_energy_in_r2scan_ev": -5.44, "correction_included_in_hse06_ev": 0.26, "bonds_of_the_added_V": "O at 1.67, O at 1.68, O at 1.73, O at 1.75 Å", "unpaired_electrons_tried_in_either_method": [0], "starts": {"HSE06": 1, "r²SCAN": 8}, "largest_force_ev_per_angstrom": 0.062, "relaxed_positions_of_atoms_that_moved_over_0.15_angstrom": {"In2": [4.45, 1.07, 2.25], "In3": [1.6, 3.71, 6.26], "In4": [3.96, 0.53, 5.75], "In5": [9.58, 1.96, 5.92], "In6": [2.22, 4.24, 1.45], "In8": [4.68, 3.63, 4.31], "In11": [7.63, 2.85, 3.28], "In12": [8.88, 1.69, 9.07], "In17": [10.38, 4.61, 3.74], "In20": [1.19, 9.85, 4.9], "In21": [9.72, 9.89, 6.82], "In22": [6.91, 6.2, 3.5], "In24": [2.0, 6.5, 4.19], "In29": [9.06, 10.92, 3.22], "In30": [5.91, 3.12, 7.62], "In32": [9.62, 7.97, 4.12], "In33": [10.07, 6.28, 1.21], "In37": [1.28, 0.88, 7.6], "In39": [4.5, 6.27, 1.05], "O42": [4.77, 10.18, 2.09], "O45": [2.07, 0.33, 3.77], "O48": [2.44, 8.59, 3.64], "O50": [7.8, 10.21, 1.77], "O51": [-0.01, 6.65, 3.29], "O53": [8.0, 3.24, 7.81], "O56": [8.49, 9.63, 4.93], "O64": [8.77, 4.42, 2.31], "O67": [0.46, 2.63, 4.36], "O70": [0.71, 10.43, 0.48], "O72": [5.31, 10.01, 5.2], "O76": [3.18, 4.72, 5.13], "O77": [4.95, 1.6, 4.24], "O78": [8.92, 3.74, 4.99], "O79": [-0.26, 9.59, 3.29], "O80": [2.64, 1.97, 6.39], "O81": [2.99, 5.88, 2.47], "O83": [-0.14, 0.13, 6.02], "O84": [0.57, 5.32, 5.42], "O86": [6.04, 4.33, 5.88], "O88": [11.25, 4.44, 1.77], "O89": [7.97, 1.2, 4.63], "O90": [10.57, 2.45, 10.15], "O92": [0.21, 7.72, 0.45], "O93": [4.08, 4.09, 0.55], "O96": [0.81, 1.75, 1.72], "O100": [0.25, 11.05, 8.91], "O103": [6.11, 4.38, 3.03], "O104": [2.54, 10.36, 6.44], "V105": [1.49, 1.82, 3.24]}}, {"charge": "+1", "unpaired_electrons": 1, "carriers": "on or beside the defect", "formation_energy_in_r2scan_ev": -3.64, "correction_included_in_hse06_ev": 0.04, "bonds_of_the_added_V": "O at 1.71, O at 1.77, O at 1.85, O at 1.85 Å", "atoms_with_most_spin": [{"atom": "V105", "spin": 0.95}], "other_minima": [{"uncorrected_energy_over_this_in_hse06_ev": 0.21, "unpaired_electrons": 1}], "unpaired_electrons_tried_in_either_method": [1], "starts": {"HSE06": 2, "r²SCAN": 10}, "largest_force_ev_per_angstrom": 0.037, "relaxed_positions_of_atoms_that_moved_over_0.15_angstrom": {"In4": [3.96, 0.5, 5.74], "In8": [4.61, 3.58, 4.28], "In11": [7.59, 2.83, 3.28], "In17": [10.34, 4.63, 3.72], "In20": [1.21, 9.82, 4.91], "In21": [9.7, 9.91, 6.81], "In22": [6.89, 6.17, 3.5], "In29": [9.07, 10.9, 3.2], "In30": [5.88, 3.12, 7.6], "In31": [9.87, 3.12, 0.9], "In32": [9.6, 7.97, 4.14], "In33": [10.08, 6.35, 1.19], "In39": [4.5, 6.13, 1.1], "O42": [4.81, 10.17, 2.1], "O43": [9.58, 5.33, 10.42], "O45": [2.13, 0.22, 3.71], "O48": [2.44, 8.56, 3.64], "O50": [7.81, 10.18, 1.75], "O51": [-0.03, 6.7, 3.3], "O53": [7.94, 3.3, 7.85], "O56": [8.48, 9.65, 4.93], "O64": [8.72, 4.36, 2.34], "O67": [0.38, 2.65, 4.37], "O76": [3.15, 4.72, 5.13], "O77": [5.05, 1.56, 4.28], "O78": [8.88, 3.76, 5.01], "O79": [-0.25, 9.59, 3.32], "O80": [2.61, 1.95, 6.33], "O81": [2.91, 5.78, 2.42], "O83": [-0.11, 0.11, 6.03], "O84": [0.55, 5.33, 5.4], "O86": [5.98, 4.35, 5.87], "O88": [11.18, 4.58, 1.75], "O89": [8.01, 1.2, 4.6], "O92": [0.21, 7.8, 0.44], "O93": [4.08, 4.02, 0.53], "O95": [-0.06, 8.35, 5.91], "O96": [1.01, 2.09, 1.56], "O103": [6.05, 4.38, 3.02], "O104": [2.56, 10.35, 6.45], "V105": [1.48, 1.76, 3.31]}}, {"charge": "0", "unpaired_electrons": 2, "carriers": "on or beside the defect", "formation_energy_in_r2scan_ev": -1.58, "bonds_of_the_added_V": "O at 1.90, O at 1.93, O at 1.96, O at 2.06, O at 2.25 Å", "atoms_with_most_spin": [{"atom": "V105", "spin": 1.87}], "other_minima": [{"uncorrected_energy_over_this_in_hse06_ev": 0.63, "unpaired_electrons": 0, "carriers": "some spread over the cell"}], "unpaired_electrons_tried_in_either_method": [0, 2], "starts": {"HSE06": 3, "r²SCAN": 15}, "largest_force_ev_per_angstrom": 0.011, "relaxed_positions_of_atoms_that_moved_over_0.15_angstrom": {"O45": [2.71, 0.32, 3.93]}}, {"charge": "−1", "unpaired_electrons": 3, "carriers": "some spread over the cell", "bonds_of_the_added_V": "O at 1.90, O at 1.93, O at 1.96, O at 2.06, O at 2.23 Å", "atoms_with_most_spin": [{"atom": "V105", "spin": 1.87}], "other_minima": [{"uncorrected_energy_over_this_in_hse06_ev": 0.0, "unpaired_electrons": 1}, {"uncorrected_energy_over_this_in_hse06_ev": 0.24, "unpaired_electrons": 1}, {"uncorrected_energy_over_this_in_hse06_ev": 0.36, "unpaired_electrons": 1}], "unpaired_electrons_tried_in_either_method": [1, 3], "starts": {"HSE06": 5, "r²SCAN": 12}, "largest_force_ev_per_angstrom": 0.022, "relaxed_positions_of_atoms_that_moved_over_0.15_angstrom": {"O45": [2.71, 0.32, 3.93], "O96": [0.88, 2.15, 1.5]}}]}